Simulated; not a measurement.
{"formula": "HfCrP", "space_group": "Pnma", "property": "pair of antisites", "of": {"defect": "Cr and Hf on each other's sites", "charge": 0}, "method": {"name": "r²SCAN supercell, relaxed in a fixed cell", "program": "dft", "known_error": "It wasn't checked against measurement; in our tests larger cells changed it by up to 0.52 eV, and may change it by more where the two atoms aren't neighbours or leave their sites."}, "notes": ["Two nearby atoms of unlike elements, from among Cr and Hf, were exchanged in an antiferromagnetic supercell of 48 atoms that repeats every 9.7 Å, and all atoms were relaxed in the fixed cell.", "The values leave out spin–orbit coupling.", "The remaining notes are on the crystal's structure and ground state.", "r²SCAN puts the magnetic metals Cr, Fe and Co too low in energy beside many of their compounds, so one that has been made can seem unstable, most of all where that element is among its competing phases.", "r²SCAN can give a metal moments that are too large, or that the real one lacks, and can choose the wrong order."], "values": {"energy_to_exchange_two_nearby_atoms_eV": 2.55}, "structure": {"cell": {"a": 6.36, "b": 3.693, "c": 7.58}, "sites": [["Hf", "4c", 0.0289, 0.25, 0.173], ["Cr", "4c", 0.1379, 0.25, 0.5568], ["P", "4c", 0.2665, 0.25, 0.865]], "relaxed_in": "r²SCAN", "starting_structure": "a calculated one from the Materials Cloud three-dimensional crystals database, as copied in the data set Massive Atomic Diversity"}, "ground_state": {"method": "r²SCAN", "program": "dft", "energy_above_hull_meV_per_atom": 11, "magnetic_order": "antiferromagnetic"}, "notes_on_the_results": {"notes": ["The cheapest pair is Cr–Hf (3.04 Å), whose exchange takes 2.55 eV.", "The mean distance to the atoms that were nearest to each site goes from 2.52 to 2.60 Å with Hf on Cr's site (2 Cr and 4 P, which end at 2.52 to 2.71 Å) and from 2.81 to 2.79 Å with Cr on Hf's site (4 Cr and 5 P, which end at 2.62 to 3.01 Å).", "The exchanged atoms' moments: Cr +3.2 μB, against +2.4 on its own site. Each is counted in a sphere whose size follows the atom's shortest bond, so part of a change can come from that. It has a net moment of 1.27 μB.", "A learned potential (PET-OMat) gave DFT its first guesses, and found no other low minimum by pushing the atoms around this pair, leaving aside any in which it goes back. Also relaxed: Cr–Hf (2.99 Å), 0.01 eV higher; Cr–Hf (2.95 Å), 0.01 eV higher."]}, "run_times": {"this_property": ["The learned potential PET-OMat, relaxations of a supercell with an antisite pair (48 atoms, 3 defect positions): 17 s on 16 vCPUs (AMD EPYC).", "r²SCAN relaxation in a fixed cell, 4 runs (48 atoms, 3×3×3 k-mesh, spin-polarised): from 81 s (4 steps) to 2.4 min (5 steps) on 16 vCPUs (AMD EPYC), summing to 7.8 min.", "r²SCAN single point, 7 runs (spin-polarised): from 45 s (12 atoms, 864 k-points) to 12 min (48 atoms, 6×6×6 k-mesh) on 16 vCPUs (AMD EPYC), summing to 29 min.", "r²SCAN single point (12 atoms, 108 k-points, spin-polarised): 35 s on 4 vCPUs (AMD EPYC).", "Together these used 9.8 vCPU-hours.", "Its runs, timed or not, include those on the perfect crystal."]}}